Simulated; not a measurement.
{"film": "amorphous In–Ga–Zn oxide (In:Ga:Zn = 3:2:1)", "defect": "one added H", "method": "Plane-wave PAW DFT in VASP 6.6.1, with the potentials In_d, Ga_d_GW, Zn, O and H, at 450 eV, in a periodic amorphous cell of about 72 metal atoms, made self-consistent at the one k-point (¼, ¼, ¼). Each run begins with a rough one in PBEsol, which in a charged cell gives a BRMIX warning, as it starts from neutral atoms. Every run is a single point at a structure that r²SCAN relaxed in our DFT code, in a cell that a learned potential had quenched. A defect's structure is a minimum from a search about one site. It needn't be the lowest there, nor its charge the stable one. The cell has one defect for about 100 O, and a uniform background cancels any charge. Its O are matched to the perfect film's by the least movement, which also names any vacant site, and a distance from the defect is from the nearest of that site and its H. r²SCAN and LAK are meta-GGAs, and HSE06 is a screened hybrid. A shift is a core electron's binding energy, as XPS sees it, less its element's mean in the perfect cell. An initial-state shift has no hole, and is that of the depth of r²SCAN's 1s level, for the metals too. A shift with the hole comes from the cost in total energy of taking an electron from one atom's O 1s, In 3d, Ga 2p or Zn 2p shell and out of the cell, while the valence electrons relax, without spin, and the atoms and the other core electrons are held. That cost less the 1s level's depth is set against its mean over eight O, or two atoms of that metal, drawn at random from the perfect cell, and the difference is added to the initial-state shift. A defect's cell is aligned with the perfect one on the levels of the half of the atoms that lie furthest from the defect. The atoms described are any hydroxyl's O, the nearest metal to any H on metal and, where electrons are trapped, the nearby metal or pair of metals whose spheres gain most s electrons in r²SCAN. Beside an H, those must also match the metals that hold the electrons in our DFT code. If that leaves no O or no metal, the most changed one is added, which is that within 4 Å whose 1s level the defect moves most, up or down. In, Ga and Zn count as bonded to O within 2.65, 2.35 and 2.5 Å, and to H within 2.45, 2.2 and 2.25, and H to O within 1.3.", "film's_making": "The film is modelled by 8 cubic, periodic and stoichiometric cells of 174 atoms, with no surface and no hydrogen of their own. A learned potential cooled each from a melt, at 10 K/ps from 1,900 to 700 K, at no pressure. r²SCAN relaxed the cells to zero pressure, though a cube keeps a shear stress of about 1 GPa, and aged them: it put a vacancy (neutral, and +2) or a proton at each O, or a hydride beside each metal atom, relaxed, undid that and relaxed again, and kept any form that was over 0.04 eV lower with no O–O or metal–metal bond. A wider search can still find lower ones. A sputtered or ALD film isn't made so, and its structure may differ.", "known_errors": "An initial-state shift can have the wrong sign beside a defect: in our first 450 or so defects, r²SCAN's hole added 0.4 to 1.0 eV at a hydroxyl, and took 0.3 to 1.0 eV from a metal with trapped electrons, 0.2 ± 0.1 from a hydride's metal and 0.1 ± 0.2 from an O beside a vacancy. Beside a charged defect that was alone, with no free carriers, the shifts would be roughly 0.2 eV higher for each positive charge and lower for each negative one, which can be 100% of them, and that isn't added. The few drawn atoms leave the zero of the shifts with a hole unsure by about 0.04 eV, or 8% of a shift of 0.5 eV. In five defects' cells, a cutoff of 600 eV or four k-points moved r²SCAN's shifts by at most 0.01 eV, or 2% of their mean size. Between gases, such shifts were within about 5% of those of PySCF with all electrons, though each metal had only two or three gases. No larger cell was tried, and no second code has repeated a film.", "lab_check": "Against hydroxyls' measured O 1s shifts in eight crystalline hydroxides and oxyhydroxides, r²SCAN's were 14% (0.16 eV) off on average, mostly too small, which passes our bar of 25%. LAK's and HSE06's were 12% off. In amorphous InGaZnO₄, ZnGa₂O₄ and ZnAl₂O₄, seven separations of O 1s from a metal's line, less the same in that metal's own oxide, were 92% (0.23 eV) off in r²SCAN, which misses that bar, though the sources themselves scatter by 0.1 to 0.3 eV. The shifts of metal–metal bonds in GaSe and InSe had the right sign and were 33% too small, but are too few for a test. No shift at a vacancy or a hydride was checked.", "series": "XPS shifts: added H atoms in amorphous In–Ga–Zn oxide (In:Ga:Zn = 3:2:1)", "cell": {"name": "cell 2, site 170", "atoms_with_no_defect": "In36 Ga24 Zn12 O102", "side_Å": 13.08, "film's_density_g/cm³": 6.15}, "charge": "+1", "hydrogen_is": "a hydroxyl", "atoms_within_4_Å_of_the_defect_or_described_below,_by_their_numbers_in_this_cell,_xyz_in_Å": "H 174: 0.00 0.00 0.00; O 130: 0.82 0.53 -0.05; O 146: -1.78 -0.55 -0.61; Ga 45: 1.25 0.83 -1.87; Ga 54: -1.96 1.09 -1.50; In 21: 1.75 0.94 1.91; O 160: -0.37 1.68 -2.28; O 144: -1.82 -0.35 2.32; O 170: -2.03 2.22 -0.03; Ga 51: -2.98 -0.54 0.84; O 77: -0.03 2.18 2.30; O 120: 1.40 -0.94 2.84; Ga 38: -2.02 -1.88 -1.95; O 72: 1.73 -0.49 -2.99; In 5: -0.44 -1.98 2.85; In 28: -0.53 3.41 0.60; O 143: -0.81 -3.11 -1.41; Ga 49: -1.53 1.33 3.04; O 141: 2.72 1.93 -1.63; O 89: 0.45 -3.40 1.57; O 136: 3.56 0.05 1.34; O 140: -1.58 -1.00 -3.48", "atoms": [{"line": "O 1s of atom 130", "is": "a hydroxyl's O", "neighbours_(and_how_many_O_each_metal_has)": "Ga at 1.90 Å (4 O), In at 2.21 Å (6 O); H at 0.976 Å", "from_the_defect_Å": 0.98, "in_the_perfect_film": "Ga at 1.88 Å (4 O), In at 2.14 Å (6 O), In at 2.23 Å (5 O), Ga at 2.24 Å (5 O)", "moved_from_there_Å": 1.01, "initial-state_shift_in_r²SCAN_eV": 0.77, "of_which_the_change_from_the_perfect_film_eV": 0.95, "shift_with_the_hole_eV": {"r²SCAN": 1.68, "LAK": 1.84, "HSE06": 1.73}}, {"line": "In 3d of atom 28", "is": "the most changed metal within 4 Å", "neighbours": "O at 2.01, 2.06, 2.11 and 2.15 Å; nearest metal Ga at 3.27 Å", "from_the_defect_Å": 3.5, "in_the_perfect_film": "O at 2.04, 2.12, 2.13, 2.17 and 2.23 Å; nearest metal Ga at 3.01 Å", "moved_from_there_Å": 0.31, "initial-state_shift_in_r²SCAN_eV": 0.65, "of_which_the_change_from_the_perfect_film_eV": 0.57, "shift_with_the_hole_eV": {"r²SCAN": 0.67, "LAK": 0.67, "HSE06": 0.72}}], "other_atoms_within_4_Å": {"columns": "the atom (and its neighbours), its distance from the defect in Å, its initial-state shift in r²SCAN, and the change in that from the perfect film, in eV", "rows": ["O 146 (Ga3) 1.96 0.43 0.23", "Ga 45 (4 O) 2.40 0.10 0.14", "Ga 54 (4 O) 2.70 0.07 0.17", "In 21 (6 O) 2.76 -0.41 0.20", "O 160 (InGa2) 2.85 0.41 0.20", "O 144 (InGa2) 2.97 0.98 0.04", "O 170 (In2Ga) 3.01 0.07 0.18", "Ga 51 (4 O) 3.15 0.01 0.05", "O 77 (In3Ga) 3.17 0.55 0.24", "O 120 (In3) 3.30 -0.09 0.05", "Ga 38 (4 O) 3.38 -0.57 0.09", "O 72 (In2GaZn, was InGaZn) 3.49 -0.34 0.06", "In 5 (5 O) 3.49 0.51 -0.01", "O 143 (InGaZn) 3.51 -0.63 0.02", "Ga 49 (4 O) 3.66 0.82 0.06", "O 141 (InGa2) 3.72 0.41 0.42", "O 89 (In2Zn) 3.77 0.19 0.03", "O 136 (In2Ga) 3.81 -0.35 -0.01", "O 140 (InGaZn) 3.95 -0.66 0.08"]}, "initial-state_shifts_in_r²SCAN_of_the_cell's_101_O_other_than_a_hydroxyl's": {"mean_change_from_the_perfect_film_of_the_12_within_4_Å_eV": 0.13, "greatest_eV": {"here": 0.98, "at_the_same_sites_in_the_perfect_film": 0.97}, "number_over_+0.8_eV": {"here": 4, "at_the_same_sites_in_the_perfect_film": 3}}, "rough_addition_to_the_shifts_beside_the_defect_if_it_were_alone,_with_no_background_or_free_carriers,_as_a_point_charge_in_the_film's_calculated_static_permittivity_eV": 0.18, "mean_seconds_for_one_hole_on_16_vCPUs,_with_the_last_two_starting_from_r²SCAN's_orbitals": {"the start in PBEsol": 312, "r²SCAN": 482, "LAK": 604, "HSE06": 2880}, "run_times": ["r²SCAN ground state, with core levels and field gradients, in VASP, 2 runs (174 to 175 atoms): 671 to 683 s each on 16 vCPUs (AMD EPYC, Intel Xeon).", "single points with a core hole in r²SCAN, then LAK, then HSE06, in VASP, 2 runs (175 atoms): 3,723 to 4,835 s each on 16 vCPUs (AMD EPYC).", "LAK ground state, with core levels and field gradients, in VASP (175 atoms): 738 s on 16 vCPUs (AMD EPYC).", "HSE06 ground state, with core levels and field gradients, in VASP (175 atoms): 3,660 s on 16 vCPUs (Intel Xeon)."]}